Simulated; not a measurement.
{"formula": "AgNbCl6", "space_group": "C2/m", "property": "relaxed structure and formation energy", "method": {"name": "r²SCAN+rVV10", "program": "dft", "known_error": "On layered crystals in our tests, it missed measured formation enthalpies by 0.08 eV per atom and volumes by 1.9% on average. Its competing phases and elements may have used any of our builds. Put on one zero, their energies agreed within 0.13 meV per atom in nine of ten, but about one magnetic run in fifty ended in another state."}, "notes": ["The hull is built from a list of measured and predicted phases of these elements, in the same method. Most of those were relaxed by a learned potential and then loosely by DFT, which in a few left the potential's cell as it was.", "In our tests the cohesive energies of 22 transition metals missed by 0.4 eV per atom on average, and a compound carries its elements' errors in proportion.", "A label such as Cl1 counts that element's sites, in the structure's order.", "The formation energy is relative to fcc Ag, bcc Nb and Cl₂ molecules.", "Our list of phases has no other structure of this formula, so none was compared.", "r²SCAN+rVV10 puts Cu's and Ag's filled d levels too high, so such a compound's gap is typically 1 to 2 eV too narrow, and can close."], "structure": {"cell": {"a": 6.42, "b": 10.507, "c": 6.156, "beta": 105.42}, "sites": [["Ag", "2a", 0, 0, 0], ["Nb", "2d", 0, 0.5, 0.5], ["Cl", "4i", 0.2397, 0, 0.7073], ["Cl", "8j", 0.1971, 0.3393, 0.7395]], "relaxed_in": "r²SCAN+rVV10", "before_relaxation": {"source": "a calculated one from the Alexandria database", "space_group": "C2/m", "cell": {"a": 6.513, "b": 11.963, "c": 6.38, "beta": 105.91}, "sites": [["Ag", "2a", 0, 0, 0], ["Nb", "2d", 0, 0.5, 0.5], ["Cl", "4i", 0.2528, 0, 0.7137], ["Cl", "8j", 0.2046, 0.3578, 0.7287]]}}, "values": {"formation_energy_eV_per_atom": -1.316, "energy_above_hull_meV_per_atom": 36, "cohesive_energy_eV_per_atom": 3.54, "band_gap_eV": 1.31, "gap_is_direct": true, "least_direct_gap_eV": 1.31, "density_g_per_cm3": 3.43, "volume_Å3_per_atom": 25.02, "magnetic_order": "none", "dimensions_of_bonding": 2, "is_polar": false, "nearest_neighbours_Å": {"Nb–Cl": 2.36, "Ag–Cl": 2.66}, "neighbours": {"Ag": "6 Cl (2 at 2.66 and 4 at 2.75 Å) [AgCl₆ octahedron, angles 76 to 104°]", "Nb": "6 Cl (2 at 2.36 and 4 at 2.37 Å) [NbCl₆ octahedron]", "Cl1": "1 Nb at 2.36 Å and 1 Ag at 2.66 Å (Nb–Cl–Ag 171°)", "Cl2": "1 Nb at 2.37 Å and 1 Ag at 2.75 Å (Nb–Cl–Ag 96°)"}, "shortest_distances_of_other_pairs_Å": {"Ag–Nb": 3.81}, "lowest_mixture_of_other_formulas": [{"formula": "NbCl5", "space_group": "C2/m", "share_of_atoms": 0.75, "formation_energy_eV_per_atom": -1.579, "structure_is_from": "the Materials Project"}, {"formula": "AgCl", "space_group": "Fm-3m", "share_of_atoms": 0.25, "formation_energy_eV_per_atom": -0.673, "structure_is_from": "the Materials Project"}], "energy_above_that_mixture_meV_per_atom": 36}, "notes_on_the_results": {"notes": ["DFT reaches this structure both by itself and after a learned potential has taken the relaxation's first steps. No distortion of lower symmetry was looked for, except any that an order of spins or orbitals brings, so the crystal may be unstable against one.", "Through its 6 Cl, Ag shares edges with 2 Nb, and corners with 2 Nb. Through its 6 Cl, Nb shares edges with 2 Ag, and corners with 2 Ag.", "The strongest bonds, judged by their lengths, form layers, and the shortest contact between those is Cl–Cl at 3.59 Å.", "No moments survive from a start with parallel spins.", "The band gap is direct, at the zone-boundary point k = (0, 1, 0). Here k is in the reciprocal axes of the conventional cell."]}, "run_times": {"relaxation_and_ground_state": ["The learned potential PET-MAD, first guess at the structure, which DFT may not use (8 atoms): 12 s on 4 vCPUs (Intel Xeon).", "r²SCAN+rVV10 single point, 2 runs (8 atoms, spin-polarised): 16 s (45 k-points) and 18 s (36 k-points) on 4 vCPUs (Intel Xeon).", "r²SCAN+rVV10 relaxation, 3 runs (8 atoms): from 13 s (30 k-points, 4 steps) to 24 s (45 k-points, 8 steps) on 4 vCPUs (Intel Xeon), summing to 52 s.", "r²SCAN+rVV10 relaxation (8 atoms, 192 k-points, 2 steps): 11 s on 16 vCPUs (Intel Xeon).", "r²SCAN+rVV10 single point with band energies (8 atoms, 60 k-points, bands at 104 k-points): 5 s on 16 vCPUs (Intel Xeon).", "r²SCAN+rVV10 single point with band energies (8 atoms, 60 k-points, bands at 11 k-points): 12 s on 4 vCPUs (Intel Xeon).", "Together these used 12 vCPU-minutes."]}}